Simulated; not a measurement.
{"formula": "RbInVBr6", "space_group": "P-31c", "property": "effective masses", "method": {"name": "r²SCAN+U+rVV10 without spin–orbit coupling or phonons, as the bare bands' conductivity masses, averaged over each edge's carriers at 300 K", "program": "The DFT code and BoltzTraP2 26.3.1"}, "notes": ["A carrier's mass is the harmonic mean over directions.", "The distance to the next band is the least at one k-point, among the states within 0.1 eV of the edge.", "The masses are averaged over magnetic domains.", "Spin–orbit coupling on its heavy atoms can change the masses markedly.", "The moments are held in their order, which a real crystal may have lost at 300 K. Another order, even of nearly the same energy, can halve or double a heavy mass.", "Values are capped at 50 mₑ. A heavier mass is only rough, and the interpolation's noise can make it far too light.", "These masses can depend strongly on the U, and with the same U two codes differed by a quarter in one of our tests. Real carriers in such a crystal may hop as small polarons, which are left out.", "The remaining notes are on the crystal's structure and ground state.", "In our tests on five chlorides and bromides, the gap in r²SCAN with a U was up to 1.5 eV too narrow.", "r²SCAN+U+rVV10 can choose the wrong magnetic order, or give one to a crystal that really has none."], "caution": "Some of these results are doubtful; see the notes after them.", "structure": {"cell": {"a": 6.859, "c": 15.122}, "sites": [["Rb", "2b", 0, 0, 0], ["In", "2c", "1/3", "2/3", 0.25], ["V", "2d", "2/3", "1/3", 0.25], ["Br", "12i", 0.0055, 0.3676, 0.6491]], "relaxed_in": "r²SCAN+U+rVV10 (U = 1 eV on V)", "starting_structure": "a calculated one from the Alexandria database"}, "values": {"electron_mass_mₑ": 1.1, "electron_masses_by_direction_mₑ": {"in the ab plane": 0.95, "along c": 1.4}, "electron_density_of_states_mass_mₑ": 0.93, "effective_density_of_conduction_states_at_300_K_per_cm3": 2.3e+19, "distance_to_the_next_conduction_band_of_its_spin_eV": 0.05, "hole_mass_mₑ": 18, "hole_masses_by_direction_mₑ": {"in the ab plane": 13, "along c": "over 50"}, "hole_density_of_states_mass_mₑ": 14, "effective_density_of_valence_states_at_300_K_per_cm3": 1.3e+21, "distance_to_the_next_valence_band_of_its_spin_eV": 0.0}, "ground_state": {"method": "r²SCAN+U+rVV10", "program": "dft", "energy_above_hull_meV_per_atom": 25, "magnetic_order": "antiferromagnetic"}, "notes_on_the_results": {"notes": ["Holes: 12.7 mₑ in the ab plane and 110 along c, with a harmonic mean of 18.1. Their density-of-states mass, with all bands and valleys, is 13.9 mₑ. At the edge's own wavevector, the next band of its spin lies 0.03 eV lower. Among the states within 0.1 eV of the edge, that vertical distance falls to zero.", "The magnetic cell is twice as large as the crystal's primitive cell. That folds the bands, so the next band can be the same one, brought from another wavevector."], "on_the_method": {"known_error": "We have no test on magnets or on bands as narrow as its holes', whose masses depend strongly on the functional and the U, and whose real carriers often hop as small polarons."}}, "run_times": {"this_property": ["r²SCAN+U+rVV10 single point with band energies, 7 runs (36 atoms, 54 k-points, spin-polarised): from 88 s (bands at 20 k-points) to 6.5 min (bands at 160 k-points) on 16 vCPUs, summing to 29 min.", "BoltzTraP2, band interpolation and Boltzmann transport (36 atoms, 20 bands, 151 irreducible k-points): 5 s on 4 vCPUs (AMD EPYC).", "Together these used 7.7 vCPU-hours."]}}